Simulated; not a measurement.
{"formula": "Mg3Pd12Pt", "space_group": "P4/mmm", "property": "Bader charges", "method": {"name": "r²SCAN, with Bader's analysis of the density", "program": "our DFT code", "known_error": "In our tests on over 100 crystals, our DFT code's and VASP's mean charges of an element differed by 0.01 e in the median, and by about 0.3 e at most, in perchlorates, where our DFT code's match a calculation with all the electrons."}, "notes": ["Sites are numbered by element in the order of the structure's list, and are given only where an element's atoms differ by 0.05 e or more.", "A Bader charge is not an oxidation state: in a salt it's usually smaller, and in an alloy it also counts how the atoms share the space.", "Our own script averages the atoms' charges, and gives any maximum of the density on a bond between two like atoms of a non-metal or metalloid to those atoms.", "Electrons between the atoms, as in an electride, count as an atom's unless the density has a maximum there.", "The values leave out spin–orbit coupling."], "values": {"mean_charges_e": {"Mg": 1.62, "Pd": -0.39, "Pt": -0.23}, "charges_of_unlike_sites_e": {"Pd1": -0.55, "Pd2": 0.04, "Pd3": -0.53, "Pd4": -0.53, "Pd5": -0.24}, "mean_basin_volumes_Å3": {"Mg": 5.3, "Pd": 17.4, "Pt": 17.0}}, "structure": {"cell": {"a": 3.906, "c": 15.845}, "sites": [["Mg", "1a", 0, 0, 0], ["Mg", "2g", 0, 0, 0.2501], ["Pd", "1c", 0.5, 0.5, 0], ["Pd", "1d", 0.5, 0.5, 0.5], ["Pd", "2h", 0.5, 0.5, 0.2499], ["Pd", "4i", 0, 0.5, 0.1251], ["Pd", "4i", 0, 0.5, 0.3747], ["Pt", "1b", 0, 0, 0.5]], "relaxed_in": "r²SCAN", "starting_structure": "a calculated one from the Alexandria database"}, "ground_state": {"method": "r²SCAN", "program": "our DFT code", "energy_above_hull_meV_per_atom": 24, "magnetic_order": "none"}, "run_times": {"this_property": ["Our DFT code, r²SCAN single point with Bader charges (16 atoms, 1,152 k-points): 51 s on 16 vCPUs (Intel Xeon)."]}}